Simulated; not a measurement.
{"material": "amorphous Hf₀.₈Mg₀.₂O₁.₁N₀.₄₇ on Si", "family": "amorphous insulators on silicon, germanium and other cubic channels", "design": {"channel": "Si", "host": "Hf", "guest": "Mg", "share": 0.2, "nitrogen": 0.3}, "what": "one periodic stack of amorphous Hf₀.₈Mg₀.₂O₁.₁N₀.₄₇ and Si(001), with two interfaces", "formula": "Hf37Mg9N26O60Si88", "method": "A stack is periodic, with two abrupt interfaces on Si(001), and has no native oxide, interlayer, hydrogen or fixed charge. The insulator has just enough extra anions to take the electrons of the faces' cut bonds. The insulator was melted and quenched between the faces by the learned potential PET-MAD, with every mass set to 25 u, under restraints that keep the channel whole, its back bonds free of anions, the anions apart and the film unpolarised. Then r²SCAN relaxed it for up to about eight steps at one k-point, with the channel's inner planes held, and lined up the two sides by the potentials at their atoms. The insulator's edges are medians over 6 cells of the glass alone, which PET-MAD quenched and r²SCAN relaxed. They are from PBE0 with 1/ε∞ of exact exchange, in one snapshot of PET-MAD's zero-point and 300 K vibrations. The channel's edges are HSE06's at r²SCAN's lattice, with the valence edge raised as spin–orbit coupling raises r²SCAN's. The code is our DFT code, but for the channel's lattice and spin–orbit shift and the glass's ε∞, which are VASP's.", "check_against_measurements": {"summary": "This method failed its check, against internal photoemission from one group on 12 channels and photoemission from seven groups on silicon. Between channels, a change in the insulator's conduction edge over the channel's valence edge was 0.68 eV off (root mean square), where 0.5 was allowed and predicting no change gives 0.70. A change of insulator was 0.69 eV off for electrons, against 0.64, and 0.87 for holes, against 0.92. Without silica, both were about twice as far off as predicting no change. Against internal photoemission, the conduction edges of insulators other than silica lay 0.5 eV too low on silicon, on average, and 0.5 eV too high on germanium. Barriers for holes were 0.7 eV too high on average, and Al₂O₃'s and HfO₂'s on silicon 0.9 to 2.3 eV too high. Nine of the alloy channels weren't compared, SiGe among them. The channel's gap, which the barrier for electrons subtracts, is unchecked, as are the density, the permittivity and the bonds.", "properties": {}}, "caveats": ["The potential feels no long-range field, and it sets where the ions near the interface end up, and so the interface's dipole. Melting eight pairs again in r²SCAN moved their mean barriers by up to 0.7 eV, and the standard errors leave that out.", "A stack has a gap if r²SCAN gives it over 0.3 eV at its one k-point. The others are averaged in, and the mean is unsound if they are the majority.", "By our own rule, a cell is partly crystallised if its cations' strongest Bragg peak is over half a perfect crystal's. Glassy ones have 0.15 to 0.4 of it, and some lie between.", "The hybrid's gaps of these glasses can miss those of real films by about 2 eV either way. Silica's is 9.9 eV against a measured 8.9 (Afanas'ev and Stesmans, 2000)."], "against_photoemission": "This very pair wasn't compared. In the check's HfO₂ on Si, the insulator's conduction edge over the channel's valence edge is 0.65 eV below the median of 3 series of measurements (whose values span 0.1 eV), and the barrier for holes is 1.12 eV above the median of 6 series of measurements (whose values span 0.6 eV). In the check's Hf₀.₉Si₀.₁O₂ on Si, the insulator's conduction edge over the channel's valence edge is 0.25 eV below one group's measured value, and the barrier for holes is 0.63 eV above one group's measured value. Nitrogen moves the valence edge, and this design may miss by another amount.", "this_stack": {"electron_barrier_ev": 1.345, "hole_barrier_ev": 2.026, "r2scan_gap_at_one_k_point_ev": 1.169}, "mean_of_all_stacks": {"electron_barrier_ev": 1.216, "hole_barrier_ev": 2.153, "percent_with_a_gap": 80.0}, "partly_crystallised": false, "strongest_bragg_peak_of_the_cations": 0.319, "mean_atom_of_the_channel_faces": {"bonds_to_insulator_anions": 2.0, "bonds_to_insulator_cations": 0.062, "bonds_along_the_face": 0.0, "share_with_under_four_bonds": 0.0}, "largest_force_left_ev_angstrom": 0.087, "quench_ps": 13.8, "structure_from_learned_potential": {"lattice_angstrom": [[10.88, 0.0, 0.0], [0.0, 10.88, 0.0], [0.0, 0.0, 30.152]], "sites_fractional": [["Si", 0.9797, 0.9758, 0.4412], ["Si", 0.2717, 0.266, 0.458], ["Si", 0.0183, 0.4987, 0.4497], ["Si", 0.2212, 0.7276, 0.4478], ["Si", 0.5077, 0.0265, 0.4534], ["Si", 0.7242, 0.2295, 0.4576], ["Si", 0.4597, 0.4956, 0.4606], ["Si", 0.7716, 0.7854, 0.4532], ["Si", 0.1308, 0.3648, 0.4058], ["Si", 0.375, 0.1331, 0.4067], ["Si", 0.1224, 0.8676, 0.3999], ["Si", 0.3702, 0.6232, 0.4064], ["Si", 0.6166, 0.3817, 0.4153], ["Si", 0.8627, 0.1273, 0.4058], ["Si", 0.6226, 0.8829, 0.4079], ["Si", 0.8657, 0.6194, 0.411], ["Si", 0.9973, 0.247, 0.3614], ["Si", 0.2522, 0.0025, 0.3612], ["Si", 0.9913, 0.7396, 0.3605], ["Si", 0.2489, 0.4968, 0.3605], ["Si", 0.5014, 0.2569, 0.363], ["Si", 0.7452, 1.0, 0.36], ["Si", 0.5003, 0.7514, 0.363], ["Si", 0.7431, 0.497, 0.3646], ["Si", 0.125, 0.125, 0.3157], ["Si", 0.375, 0.375, 0.3157], ["Si", 0.125, 0.625, 0.3157], ["Si", 0.375, 0.875, 0.3157], ["Si", 0.625, 0.125, 0.3157], ["Si", 0.875, 0.375, 0.3157], ["Si", 0.625, 0.625, 0.3157], ["Si", 0.875, 0.875, 0.3157], ["Si", 0.0, 0.0, 0.2706], ["Si", 0.25, 0.25, 0.2706], ["Si", 0.0, 0.5, 0.2706], ["Si", 0.25, 0.75, 0.2706], ["Si", 0.5, 0.0, 0.2706], ["Si", 0.75, 0.25, 0.2706], ["Si", 0.5, 0.5, 0.2706], ["Si", 0.75, 0.75, 0.2706], ["Si", 0.125, 0.375, 0.2255], ["Si", 0.375, 0.125, 0.2255], ["Si", 0.125, 0.875, 0.2255], ["Si", 0.375, 0.625, 0.2255], ["Si", 0.625, 0.375, 0.2255], ["Si", 0.875, 0.125, 0.2255], ["Si", 0.625, 0.875, 0.2255], ["Si", 0.875, 0.625, 0.2255], ["Si", 0.0, 0.25, 0.1804], ["Si", 0.25, 0.0, 0.1804], ["Si", 0.0, 0.75, 0.1804], ["Si", 0.25, 0.5, 0.1804], ["Si", 0.5, 0.25, 0.1804], ["Si", 0.75, 0.0, 0.1804], ["Si", 0.5, 0.75, 0.1804], ["Si", 0.75, 0.5, 0.1804], ["Si", 0.125, 0.125, 0.1353], ["Si", 0.375, 0.375, 0.1353], ["Si", 0.125, 0.625, 0.1353], ["Si", 0.375, 0.875, 0.1353], ["Si", 0.625, 0.125, 0.1353], ["Si", 0.875, 0.375, 0.1353], ["Si", 0.625, 0.625, 0.1353], ["Si", 0.875, 0.875, 0.1353], ["Si", 0.9989, 0.0009, 0.0888], ["Si", 0.2521, 0.2461, 0.0857], ["Si", 0.0007, 0.4977, 0.0876], ["Si", 0.2447, 0.756, 0.0928], ["Si", 0.4999, 0.0011, 0.0866], ["Si", 0.7502, 0.2493, 0.0912], ["Si", 0.5038, 0.4967, 0.0908], ["Si", 0.7541, 0.7474, 0.086], ["Si", 0.1209, 0.3673, 0.0401], ["Si", 0.3805, 0.127, 0.0359], ["Si", 0.124, 0.8744, 0.0436], ["Si", 0.371, 0.6273, 0.0531], ["Si", 0.6321, 0.3741, 0.045], ["Si", 0.8707, 0.1266, 0.0444], ["Si", 0.628, 0.8749, 0.0404], ["Si", 0.8808, 0.6207, 0.0382], ["Si", 0.9692, 0.2639, 0.9943], ["Si", 0.2674, 0.9717, 0.9947], ["Si", 0.0358, 0.7223, 0.9944], ["Si", 0.2413, 0.5182, 0.0053], ["Si", 0.5367, 0.2414, 0.9937], ["Si", 0.7377, 0.0198, 0.9953], ["Si", 0.4769, 0.756, 0.0036], ["Si", 0.767, 0.4747, 0.9948], ["N", 0.1247, 0.6385, 0.5697], ["O", 0.7034, 0.9933, 0.8223], ["N", 0.3854, 0.3111, 0.6427], ["O", 0.1478, 0.8261, 0.7564], ["Hf", 0.3056, 0.6801, 0.9361], ["O", 0.7966, 0.2813, 0.5015], ["O", 0.0333, 0.3329, 0.857], ["O", 0.5594, 0.8616, 0.7539], ["N", 0.6533, 0.9583, 0.57], ["O", 0.3463, 0.4892, 0.9677], ["O", 0.0018, 0.1817, 0.9499], ["Mg", 0.0082, 0.9818, 0.9523], ["Hf", 0.9703, 0.4411, 0.8106], ["O", 0.3446, 0.819, 0.8848], ["Hf", 0.2201, 0.9833, 0.5105], ["N", 0.8959, 0.8736, 0.4729], ["Hf", 0.3107, 0.6386, 0.5532], ["Hf", 0.7549, 0.1797, 0.8048], ["N", 0.3445, 0.5685, 0.8858], ["Hf", 0.3882, 0.1714, 0.8173], ["O", 0.0816, 0.9044, 0.5476], ["Hf", 0.4553, 0.2784, 0.7122], ["O", 0.4391, 0.7842, 0.5647], ["N", 0.5796, 0.233, 0.8333], ["Hf", 0.9939, 0.5176, 0.6978], ["O", 0.6367, 0.1267, 0.9781], ["O", 0.6035, 0.3626, 0.7398], ["O", 0.6283, 0.8806, 0.6693], ["O", 0.464, 0.5732, 0.5087], ["O", 0.4456, 0.1193, 0.7526], ["O", 0.2965, 0.9714, 0.7026], ["O", 0.5959, 0.5082, 0.8655], ["O", 0.909, 0.092, 0.5406], ["O", 0.3713, 0.6201, 0.6179], ["N", 0.2421, 0.779, 0.5006], ["N", 0.8932, 0.7539, 0.5604], ["O", 0.1883, 0.5948, 0.7072], ["Hf", 0.5107, 0.496, 0.928], ["Hf", 0.2988, 0.4752, 0.6507], ["Mg", 0.517, 0.8279, 0.9082], ["O", 0.4585, 0.1825, 0.5659], ["Hf", 0.4849, 0.9725, 0.7047], ["O", 0.1537, 0.5504, 0.806], ["O", 0.8978, 0.8719, 0.7539], ["Hf", 0.2316, 0.7773, 0.7005], ["N", 0.49, 0.6848, 0.9532], ["N", 0.6711, 0.6566, 0.7864], ["O", 0.8705, 0.371, 0.9785], ["N", 0.0513, 0.2719, 0.5702], ["Hf", 0.5199, 0.6732, 0.7382], ["Mg", 0.2107, 0.0025, 0.7595], ["N", 0.7829, 0.3921, 0.8031], ["O", 0.9393, 0.2109, 0.6723], ["N", 0.154, 0.6287, 0.9774], ["O", 0.9322, 0.1367, 0.8142], ["Mg", 0.7513, 0.5188, 0.7439], ["Hf", 0.2603, 0.4639, 0.7582], ["Hf", 0.9622, 0.1792, 0.8797], ["Hf", 0.5057, 0.7646, 0.6322], ["Hf", 0.4691, 0.9894, 0.5606], ["Hf", 0.7413, 0.6311, 0.849], ["Hf", 0.1147, 0.2388, 0.6933], ["N", 0.4147, 0.9824, 0.4954], ["O", 0.3678, 0.8589, 0.9838], ["O", 0.4343, 0.9485, 0.6296], ["Hf", 0.7474, 0.5493, 0.6363], ["O", 0.6006, 0.9826, 0.9059], ["N", 0.5742, 0.1529, 0.6728], ["N", 0.7613, 0.1969, 0.6154], ["O", 0.6989, 0.7717, 0.5001], ["O", 0.1578, 0.149, 0.6345], ["Hf", 0.5834, 0.4019, 0.8096], ["O", 0.3998, 0.4805, 0.7095], ["O", 0.1979, 0.9865, 0.9464], ["N", 0.8252, 0.4372, 0.6887], ["N", 0.856, 0.801, 0.8373], ["N", 0.7721, 0.1322, 0.7411], ["Hf", 0.0572, 0.4612, 0.586], ["Hf", 0.7054, 0.01, 0.6312], ["Hf", 0.2545, 0.2385, 0.5773], ["O", 0.6883, 0.5192, 0.9524], ["O", 0.2617, 0.4316, 0.5743], ["O", 0.4065, 0.1264, 0.881], ["Hf", 0.7616, 0.2521, 0.691], ["O", 0.8186, 0.971, 0.9524], ["Mg", 0.2507, 0.9897, 0.6363], ["O", 0.3854, 0.3584, 0.7968], ["O", 0.0056, 0.4214, 0.4964], ["N", 0.5212, 0.3069, 0.9425], ["O", 0.6225, 0.1214, 0.47], ["Hf", 0.2808, 0.6667, 0.8363], ["O", 0.1523, 0.8352, 0.6448], ["O", 0.1035, 0.6246, 0.4625], ["O", 0.0885, 0.0973, 0.7305], ["O", 0.6352, 0.6115, 0.6905], ["O", 0.0647, 0.3911, 0.7459], ["N", 0.8859, 0.9569, 0.619], ["Mg", 0.9356, 0.0516, 0.7539], ["O", 0.6428, 0.6726, 0.6011], ["Hf", 0.9474, 0.1396, 0.6087], ["N", 0.4149, 0.7656, 0.6931], ["Hf", 0.5489, 0.2605, 0.6151], ["O", 0.9234, 0.5781, 0.8539], ["Hf", 0.734, 0.8506, 0.7824], ["O", 0.2693, 0.292, 0.7255], ["N", 0.1268, 0.7812, 0.8483], ["Hf", 0.0461, 0.7408, 0.521], ["Mg", 0.777, 0.3405, 0.5651], ["O", 0.6402, 0.4171, 0.6033], ["N", 0.1088, 0.4258, 0.6505], ["O", 0.9179, 0.6565, 0.6557], ["O", 0.9379, 0.6, 0.759], ["Hf", 0.0048, 0.7518, 0.7926], ["Hf", 0.2014, 0.9476, 0.873], ["O", 0.7801, 0.1486, 0.8837], ["Hf", 0.8244, 0.917, 0.5413], ["N", 0.244, 0.0505, 0.8208], ["Hf", 0.769, 0.9341, 0.8837], ["O", 0.0163, 0.0024, 0.8867], ["O", 0.0714, 0.0585, 0.4735], ["Mg", 0.9895, 0.723, 0.8885], ["O", 0.9922, 0.7917, 0.9482], ["N", 0.2162, 0.2088, 0.5075], ["O", 0.3639, 0.3821, 0.4697], ["O", 0.6747, 0.7655, 0.8879], ["Hf", 0.5749, 0.1665, 0.8998], ["O", 0.3793, 0.6204, 0.7806], ["Hf", 0.9825, 0.7928, 0.617], ["O", 0.2741, 0.036, 0.5711], ["Hf", 0.0105, 0.226, 0.5076], ["Mg", 0.5887, 0.6925, 0.5387], ["O", 0.8738, 0.4768, 0.5896]]}, "structure_after_r2scan": {"lattice_angstrom": [[10.88, 0.0, 0.0], [0.0, 10.88, 0.0], [0.0, 0.0, 30.152]], "sites_fractional": [["Si", 0.9848, 0.9781, 0.4417], ["Si", 0.275, 0.2676, 0.4577], ["Si", 0.0217, 0.5002, 0.4493], ["Si", 0.224, 0.7287, 0.4477], ["Si", 0.5129, 0.0274, 0.4542], ["Si", 0.7284, 0.2289, 0.4578], ["Si", 0.4625, 0.4955, 0.4599], ["Si", 0.7765, 0.7888, 0.4532], ["Si", 0.1335, 0.3666, 0.4057], ["Si", 0.3784, 0.1329, 0.4074], ["Si", 0.1247, 0.8691, 0.3998], ["Si", 0.3729, 0.6242, 0.4064], ["Si", 0.6199, 0.3812, 0.4156], ["Si", 0.8662, 0.1282, 0.4062], ["Si", 0.6253, 0.8833, 0.4083], ["Si", 0.8675, 0.6196, 0.4119], ["Si", 0.9988, 0.2486, 0.3614], ["Si", 0.2544, 0.004, 0.361], ["Si", 0.9924, 0.7404, 0.3606], ["Si", 0.2514, 0.4983, 0.3602], ["Si", 0.5026, 0.2575, 0.3628], ["Si", 0.7469, 0.0008, 0.3601], ["Si", 0.5022, 0.7527, 0.3626], ["Si", 0.7449, 0.4978, 0.3644], ["Si", 0.125, 0.125, 0.3157], ["Si", 0.375, 0.375, 0.3157], ["Si", 0.125, 0.625, 0.3157], ["Si", 0.375, 0.875, 0.3157], ["Si", 0.625, 0.125, 0.3157], ["Si", 0.875, 0.375, 0.3157], ["Si", 0.625, 0.625, 0.3157], ["Si", 0.875, 0.875, 0.3157], ["Si", 0.0, 0.0, 0.2706], ["Si", 0.25, 0.25, 0.2706], ["Si", 0.0, 0.5, 0.2706], ["Si", 0.25, 0.75, 0.2706], ["Si", 0.5, 0.0, 0.2706], ["Si", 0.75, 0.25, 0.2706], ["Si", 0.5, 0.5, 0.2706], ["Si", 0.75, 0.75, 0.2706], ["Si", 0.125, 0.375, 0.2255], ["Si", 0.375, 0.125, 0.2255], ["Si", 0.125, 0.875, 0.2255], ["Si", 0.375, 0.625, 0.2255], ["Si", 0.625, 0.375, 0.2255], ["Si", 0.875, 0.125, 0.2255], ["Si", 0.625, 0.875, 0.2255], ["Si", 0.875, 0.625, 0.2255], ["Si", 0.0, 0.25, 0.1804], ["Si", 0.25, 0.0, 0.1804], ["Si", 0.0, 0.75, 0.1804], ["Si", 0.25, 0.5, 0.1804], ["Si", 0.5, 0.25, 0.1804], ["Si", 0.75, 0.0, 0.1804], ["Si", 0.5, 0.75, 0.1804], ["Si", 0.75, 0.5, 0.1804], ["Si", 0.125, 0.125, 0.1353], ["Si", 0.375, 0.375, 0.1353], ["Si", 0.125, 0.625, 0.1353], ["Si", 0.375, 0.875, 0.1353], ["Si", 0.625, 0.125, 0.1353], ["Si", 0.875, 0.375, 0.1353], ["Si", 0.625, 0.625, 0.1353], ["Si", 0.875, 0.875, 0.1353], ["Si", 0.9994, 0.0004, 0.0894], ["Si", 0.2527, 0.2456, 0.0865], ["Si", 0.0014, 0.4972, 0.0879], ["Si", 0.2456, 0.7552, 0.0933], ["Si", 0.5004, 0.0009, 0.0871], ["Si", 0.7504, 0.2489, 0.0917], ["Si", 0.5041, 0.4966, 0.0916], ["Si", 0.755, 0.7472, 0.0869], ["Si", 0.1219, 0.3662, 0.0408], ["Si", 0.3809, 0.1268, 0.0366], ["Si", 0.1237, 0.8737, 0.0445], ["Si", 0.3719, 0.626, 0.054], ["Si", 0.6314, 0.3742, 0.0461], ["Si", 0.871, 0.1252, 0.0452], ["Si", 0.6296, 0.8748, 0.0414], ["Si", 0.8818, 0.6219, 0.0391], ["Si", 0.9687, 0.2631, 0.9959], ["Si", 0.2675, 0.9708, 0.9967], ["Si", 0.0371, 0.723, 0.9955], ["Si", 0.2426, 0.5175, 0.0065], ["Si", 0.5379, 0.2408, 0.9949], ["Si", 0.7382, 0.0194, 0.9959], ["Si", 0.4774, 0.7567, 0.0054], ["Si", 0.7678, 0.4746, 0.9973], ["N", 0.1338, 0.6395, 0.57], ["O", 0.7074, 0.9964, 0.8215], ["N", 0.4087, 0.3276, 0.6461], ["O", 0.1515, 0.8316, 0.7568], ["Hf", 0.308, 0.6792, 0.938], ["O", 0.8015, 0.2813, 0.5016], ["O", 0.0391, 0.3329, 0.8588], ["O", 0.5631, 0.865, 0.7548], ["N", 0.6585, 0.9656, 0.5713], ["O", 0.3469, 0.4901, 0.9684], ["O", 0.0014, 0.1826, 0.9513], ["Mg", 0.0085, 0.9821, 0.953], ["Hf", 0.9783, 0.4429, 0.8131], ["O", 0.3432, 0.8198, 0.8877], ["Hf", 0.226, 0.9801, 0.5111], ["N", 0.9004, 0.876, 0.4728], ["Hf", 0.3194, 0.6375, 0.5546], ["Hf", 0.7603, 0.1872, 0.8047], ["N", 0.3506, 0.5715, 0.887], ["Hf", 0.3915, 0.1729, 0.8184], ["O", 0.0898, 0.9009, 0.5509], ["Hf", 0.4679, 0.2843, 0.7134], ["O", 0.4461, 0.7848, 0.5656], ["N", 0.5833, 0.2358, 0.8341], ["Hf", 0.9997, 0.5272, 0.6983], ["O", 0.6369, 0.1258, 0.9793], ["O", 0.6083, 0.3775, 0.7422], ["O", 0.6373, 0.886, 0.6707], ["O", 0.4688, 0.5734, 0.5084], ["O", 0.449, 0.1251, 0.7527], ["O", 0.3009, 0.9759, 0.7036], ["O", 0.6009, 0.5094, 0.8672], ["O", 0.9157, 0.0923, 0.5408], ["O", 0.3784, 0.6225, 0.6194], ["N", 0.2462, 0.7803, 0.5006], ["N", 0.899, 0.7571, 0.5604], ["O", 0.1941, 0.6011, 0.7085], ["Hf", 0.5145, 0.4974, 0.9295], ["Hf", 0.3079, 0.4807, 0.6539], ["Mg", 0.518, 0.8286, 0.9093], ["O", 0.4592, 0.1855, 0.5682], ["Hf", 0.4897, 0.9723, 0.7053], ["O", 0.1595, 0.55, 0.8091], ["O", 0.9, 0.879, 0.7548], ["Hf", 0.2377, 0.785, 0.7009], ["N", 0.4926, 0.6856, 0.9551], ["N", 0.6752, 0.6537, 0.7848], ["O", 0.8704, 0.3706, 0.981], ["N", 0.0583, 0.2733, 0.5698], ["Hf", 0.5214, 0.665, 0.7362], ["Mg", 0.2139, 0.007, 0.7598], ["N", 0.7894, 0.3946, 0.8059], ["O", 0.9499, 0.2171, 0.6714], ["N", 0.1552, 0.6289, 0.9798], ["O", 0.9346, 0.1371, 0.8154], ["Mg", 0.7614, 0.5101, 0.7485], ["Hf", 0.2651, 0.4735, 0.7595], ["Hf", 0.9634, 0.1805, 0.8808], ["Hf", 0.5195, 0.7612, 0.6344], ["Hf", 0.4743, 0.9874, 0.5618], ["Hf", 0.745, 0.6318, 0.8484], ["Hf", 0.1223, 0.2476, 0.6933], ["N", 0.4207, 0.9841, 0.4968], ["O", 0.3688, 0.8589, 0.9861], ["O", 0.4417, 0.9483, 0.6313], ["Hf", 0.7568, 0.5583, 0.6337], ["O", 0.6008, 0.9841, 0.9062], ["N", 0.5852, 0.1602, 0.6731], ["N", 0.7733, 0.2006, 0.6156], ["O", 0.7025, 0.7825, 0.5005], ["O", 0.1742, 0.1578, 0.6358], ["Hf", 0.5825, 0.4054, 0.8118], ["O", 0.412, 0.5006, 0.7128], ["O", 0.1989, 0.9864, 0.9484], ["N", 0.8284, 0.448, 0.6895], ["N", 0.8568, 0.8011, 0.8377], ["N", 0.7806, 0.1465, 0.7406], ["Hf", 0.067, 0.4625, 0.5865], ["Hf", 0.7122, 0.0146, 0.632], ["Hf", 0.2627, 0.2394, 0.5746], ["O", 0.6903, 0.5207, 0.9549], ["O", 0.2706, 0.4328, 0.5749], ["O", 0.4098, 0.1317, 0.8821], ["Hf", 0.7746, 0.2597, 0.6886], ["O", 0.818, 0.9712, 0.9528], ["Mg", 0.2598, 0.9945, 0.6366], ["O", 0.3879, 0.3593, 0.7974], ["O", 0.0087, 0.4223, 0.4957], ["N", 0.5251, 0.3086, 0.9442], ["O", 0.627, 0.1215, 0.4716], ["Hf", 0.2843, 0.67, 0.8381], ["O", 0.1597, 0.8407, 0.6454], ["O", 0.1076, 0.6252, 0.4629], ["O", 0.096, 0.1106, 0.7329], ["O", 0.6249, 0.6281, 0.6811], ["O", 0.0713, 0.3976, 0.7466], ["N", 0.8921, 0.9613, 0.62], ["Mg", 0.9406, 0.059, 0.7535], ["O", 0.6541, 0.6777, 0.5974], ["Hf", 0.9553, 0.1414, 0.6081], ["N", 0.4209, 0.773, 0.6949], ["Hf", 0.5577, 0.266, 0.6148], ["O", 0.9259, 0.5768, 0.8566], ["Hf", 0.7351, 0.8516, 0.782], ["O", 0.2796, 0.3136, 0.7209], ["N", 0.1279, 0.7849, 0.8491], ["Hf", 0.0518, 0.7399, 0.5215], ["Mg", 0.7875, 0.3435, 0.5649], ["O", 0.6532, 0.4207, 0.6035], ["N", 0.1156, 0.4317, 0.6515], ["O", 0.9287, 0.6631, 0.6555], ["O", 0.9461, 0.6044, 0.7609], ["Hf", 0.008, 0.7594, 0.7929], ["Hf", 0.2031, 0.9494, 0.8742], ["O", 0.7814, 0.1498, 0.8847], ["Hf", 0.8258, 0.9183, 0.5407], ["N", 0.2502, 0.0491, 0.8217], ["Hf", 0.7675, 0.9353, 0.8828], ["O", 0.0201, 0.0053, 0.8875], ["O", 0.0774, 0.0568, 0.475], ["Mg", 0.9914, 0.7227, 0.8892], ["O", 0.9944, 0.7914, 0.949], ["N", 0.222, 0.2098, 0.5072], ["O", 0.3664, 0.3835, 0.4707], ["O", 0.6705, 0.7672, 0.8852], ["Hf", 0.579, 0.169, 0.9006], ["O", 0.3829, 0.6277, 0.7831], ["Hf", 0.992, 0.8018, 0.6159], ["O", 0.2798, 0.0349, 0.5713], ["Hf", 0.0157, 0.2268, 0.5075], ["Mg", 0.591, 0.6963, 0.537], ["O", 0.8846, 0.4799, 0.5893]]}, "definitions": "The barrier for holes is the channel's valence edge less the insulator's, and that for electrons is the insulator's conduction edge less the channel's. By our own rule, the glass's valence edge passes over one filled level for every 20 anions, which in oxides usually puts it 0.2 to 0.7 eV under the highest, and with nitrogen can put it further. Its conduction edge passes over up to as many empty levels that are spread over fewer than ten atoms.", "run_times": ["r²SCAN and HSE06 on the channel's crystal in our DFT code (8 atoms): 26 s on 16 vCPUs (Intel Xeon).", "melt, quench and vibrations of the glass with PET-MAD, 6 runs (103 atoms): 2,665 to 5,043 s each on 4 vCPUs (AMD EPYC).", "r²SCAN relaxation of the glass in our DFT code, 6 runs (103 atoms): 160 to 564 s each on 16 vCPUs (AMD EPYC, Intel Xeon).", "levels of the glass in our DFT code, once with HSE06 and twice with dielectric-dependent PBE0, 6 runs (103 atoms): 505 to 885 s each on 16 vCPUs (AMD EPYC, Intel Xeon).", "melt and quench of the insulator on the channel with PET-MAD, 10 runs (220 atoms): 639 to 3,434 s each on 16 vCPUs (AMD EPYC, Intel Xeon).", "r²SCAN relaxation of the stack in our DFT code, 10 runs (220 atoms): 149 to 372 s each on 16 vCPUs (AMD EPYC, Intel Xeon)."]}